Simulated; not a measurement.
{"formula": "Hf(P2S6)2", "space_group": "I4_1/a", "property": "spin–orbit splittings at the band edges", "method": {"name": "r²SCAN with spin–orbit coupling", "program": "dft", "known_error": "In our tests on 11 semiconductors with no atom heavier than tellurium, r²SCAN's split-off energies were typically 5% under the measured ones (in Carrier and Wei, arXiv:cond-mat/0403409), while its gaps are usually too narrow, and its spin splittings have had only one test against measurement (Sakano et al., arXiv:1205.3005)."}, "notes": ["The bands, and so the gap, were made self-consistent with spin–orbit coupling, with no atom moved.", "The crystal has an inversion, which with time reversal keeps every level twofold, so no band's spins are split.", "Coordinates of k are in the reciprocal axes of the conventional cell.", "The remaining notes are on the crystal's structure and ground state.", "The gap in r²SCAN is typically 20 to 30% too narrow, by our tests."], "values": {"r²SCAN_gap_without_the_coupling_eV": 2.16, "r²SCAN_gap_with_the_coupling_eV": 2.16, "valence_top_at": "zone-boundary point k = (0.5, 0.5, 0)", "conduction_bottom_at": "Γ", "valence_spin_splitting_meV": 0, "valence_spin_splitting_coefficient_α_eV_Å": 0, "conduction_spin_splitting_meV": 0, "conduction_spin_splitting_coefficient_α_eV_Å": 0}, "structure": {"origin_choice": 2, "cell": {"a": 12.894, "c": 9.678}, "sites": [["Hf", "4a", 0, 0.25, 0.125], ["P", "16f", 0.0063, 0.0696, 0.3786], ["S", "16f", 0.0717, 0.4232, 0.5732], ["S", "16f", 0.0724, 0.3638, 0.9037], ["S", "16f", 0.0881, 0.424, 0.2138]], "relaxed_in": "r²SCAN", "starting_structure": "a guess, made by putting other elements into another crystal's structure, and relaxing or resizing it with learned potentials"}, "ground_state": {"method": "r²SCAN", "program": "dft", "energy_above_hull_meV_per_atom": 7, "magnetic_order": "none"}, "notes_on_the_results": {"notes": ["Without the coupling, neither edge is a threefold level that lies clear of the other bands, so no split-off energy is given."]}, "run_times": {"this_property": ["r²SCAN+SOC single point with band energies (34 atoms, 3×3×3 k-mesh, with a search for the band edges over many further k-points): 34 s on 16 vCPUs (AMD EPYC)."]}}